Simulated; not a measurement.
{"formula": "InAl2P3", "space_group": "Cc", "property": "Seebeck coefficient against doping and temperature", "of": {"carriers": "holes"}, "method": {"name": "Boltzmann equation at a constant relaxation time, on HSE06's bands with spin–orbit coupling, as our own script fitted them to its levels and r²SCAN's", "program": "The DFT code and BoltzTraP2 26.3.1"}, "notes": ["BoltzTraP2 interpolated the bands from 527 k-points that symmetry leaves distinct, and misses further points near the edges by about 2 meV.", "Each mass is that of one parabolic band with as many holes and the same conductivity or Seebeck coefficient.", "The values without an axis are for grains of all orientations side by side. In so low a symmetry the axes are the conductivity's principal ones, which are found anew at each doping and temperature.", "While one sign of carrier conducts, the coefficient depends on how the relaxation time changes with energy, and not on its length. The second set of values has scattering in proportion to the density of states, which in doped crystals missed measurements by more, nearly always falling short, and sometimes had the wrong sign.", "The highest power factor is sought among the dopings of 10¹⁷ to 10²¹ per cm³ that give the coefficient the carriers' own sign, and leave the Fermi level within 0.5 eV of the gap.", "Doping only moves the Fermi level in the static crystal's bands, which is crude at 10²¹ per cm³. Phonon drag and polarons are left out, and whether the crystal can be so doped or so heated isn't calculated.", "The remaining notes are on the crystal's structure and ground state.", "The gap in r²SCAN is typically 20 to 30% too narrow, by our tests."], "caution": "Some of these results are doubtful; see the notes after them.", "structure": {"cell": {"a": 6.87, "b": 11.917, "c": 6.865, "beta": 109.34}, "sites": [["In", "4a", 0, 0.0863, 0], ["Al", "4a", 0.0002, 0.4172, 1], ["Al", "4a", 0.0007, 0.2535, 0.5006], ["P", "4a", 0.1067, 0.4179, 0.3672], ["P", "4a", 0.1331, 0.2609, 0.869], ["P", "4a", 0.137, 0.093, 0.3906]], "relaxed_in": "r²SCAN", "starting_structure": "a calculated one from the Alexandria database"}, "values": {"net_doping_per_cm3": [1e+18, 1e+19, 1e+20, 1e+21], "seebeck_coefficient_microvolt_per_K": {"300 K": [550, 355, 181, 62], "600 K": [663, 466, 274, 109], "900 K": [719, 520, 325, 142]}, "seebeck_coefficient_with_scattering_by_density_of_states_microvolt_per_K": {"300 K": [442, 253, 109, 41], "600 K": [578, 382, 201, 75], "900 K": [649, 452, 261, 102]}, "seebeck_coefficient_by_axis_microvolt_per_K": {"best conducting": {"300 K": [530, 336, 168, 61], "600 K": [651, 453, 264, 106], "900 K": [710, 512, 317, 137]}, "second": {"300 K": [557, 361, 183, 62], "600 K": [666, 468, 276, 111], "900 K": [722, 524, 328, 146]}, "third": {"300 K": [584, 388, 202, 63], "600 K": [681, 482, 287, 111], "900 K": [728, 530, 332, 144]}}, "conductivity_over_relaxation_time_1e18_per_ohm_m_s": {"300 K": [0.047, 0.46, 4.5, 42], "600 K": [0.044, 0.44, 4.4, 42], "900 K": [0.042, 0.42, 4.2, 40]}, "conductivity_over_relaxation_time_by_axis_1e18_per_ohm_m_s": {"best conducting": {"300 K": [0.067, 0.66, 6.0, 49], "600 K": [0.056, 0.55, 5.4, 48], "900 K": [0.051, 0.51, 5.0, 46]}, "second": {"300 K": [0.044, 0.44, 4.4, 42], "600 K": [0.043, 0.43, 4.2, 41], "900 K": [0.041, 0.41, 4.1, 40]}, "third": {"300 K": [0.029, 0.3, 3.3, 37], "600 K": [0.034, 0.34, 3.5, 36], "900 K": [0.034, 0.34, 3.5, 34]}}, "fermi_level_below_the_valence_band_top_eV": {"300 K": [-0.09, -0.02, 0.05, 0.2], "600 K": [-0.25, -0.13, 0.0, 0.19], "900 K": [-0.43, -0.25, -0.07, 0.17]}, "conductivity_mass_in_electron_masses": {"300 K": [0.6, 0.61, 0.62, 0.66], "600 K": [0.64, 0.64, 0.65, 0.68], "900 K": [0.67, 0.67, 0.67, 0.71]}, "seebeck_mass_in_electron_masses": {"300 K": [1.5, 1.6, 1.7, 2.1], "600 K": [1.9, 1.9, 1.9, 2.0], "900 K": [1.9, 1.9, 1.9, 1.9]}, "highest_power_factor_over_relaxation_time_1e10_W_per_m_K2_s": {"300 K": 18, "600 K": 51, "900 K": 81}, "doping_at_that_power_factor_per_cm3": {"300 K": 4e+20, "600 K": 7e+20, "900 K": 8e+20}, "seebeck_coefficient_at_that_power_factor_microvolt_per_K": {"300 K": 100, "600 K": 136, "900 K": 156}, "gap_of_these_bands_eV": 2.29}, "ground_state": {"method": "r²SCAN", "program": "dft", "energy_above_hull_meV_per_atom": 3, "magnetic_order": "none"}, "notes_on_the_results": {"notes": ["The bands are r²SCAN's, corrected by a fit to HSE06's own levels at 46 k-points. Near the edges the fit misses a point that is left out of it by about 2 meV, on average.", "The bands have a gap of 2.29 eV, against a gap of 1.94 eV in r²SCAN with spin–orbit coupling.", "Within 0.3 eV of their top, the valence bands have maxima at Γ (one valley), at Γ (one valley, 0.02 eV lower) and at Γ (one valley, 0.10 eV lower)."], "on_the_method": {"known_error": "In our only tests with gaps over 1 eV in r²SCAN, on three oxides and TiCoSb, whose gaps reach 2.2 eV, it fell short of all 14 measured coefficients, typically by a third."}}, "run_times": {"this_property": ["r²SCAN+SOC single point with band energies, 7 runs (12 atoms, 36 k-points): from 13 s (bands at 10 k-points) to 61 s (bands at 130 k-points) on 16 vCPUs (AMD EPYC), summing to 4.6 min.", "Gaussian-process model of a hybrid's correction to the bands, 3 runs: 3 to 4 s each on 4 vCPUs, summing to 10 s.", "HSE06+SOC single point with band energies, 2 runs (12 atoms, 3×3×3 k-mesh, light settings): 4.3 min (bands at 20 k-points) and 4.4 min (bands at 16 k-points) on 16 vCPUs (AMD EPYC).", "BoltzTraP2, band interpolation and Boltzmann transport (12 atoms, 20 bands, 527 irreducible k-points): 9 s on 4 vCPUs (Intel Xeon).", "BoltzTraP2, band interpolation and search for valleys (12 atoms, 20 bands, 527 irreducible k-points): 5 s on 4 vCPUs (Intel Xeon).", "Together these used 3.6 vCPU-hours."]}}